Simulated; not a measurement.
{"formula": "Tl4Y3BiS8", "space_group": "R-3m", "property": "refractive index and optical absorption", "method": {"name": "r²SCAN+rVV10 by independent particles, moved to HSE06's gap, without excitons, local fields, phonons or spin–orbit coupling", "program": "dft", "known_error": "In our test on PbTe, whose gap spin–orbit coupling nearly closes, this method falsely made it a solar cell of 28% efficiency."}, "notes": ["If p, d or f levels of Tl and Bi form a band edge, spin–orbit coupling mixes them, which can shrink the spread between polarisations.", "The onsets share the error of HSE06's gap. In our tests on 56 compounds of Tl, Pb or Bi, HSE06 without spin–orbit coupling missed the measured gap by 0.5 eV on average, and was usually too wide.", "The remaining notes are on the crystal's structure and ground state.", "Without spin–orbit coupling, the gap in r²SCAN+rVV10 of a compound of Pb, Bi or Po can be far wider than the real one, as it is in PbTe and Bi₂Te₃.", "With spin–orbit coupling a gap in r²SCAN+rVV10 is usually too narrow, so it needn't be nearer the real one than the gap without."], "caution": "Some of these results are doubtful; see the notes after them.", "values": {"refractive_index_at_long_wavelengths": 2.81, "electronic_permittivity": 7.87, "refractive_index_at_589_nm": 3.15, "refractive_index_at_589_nm_by_polarisation": {"across c": 3.13, "along c": 3.2}, "birefringence_at_long_wavelengths": 0.067, "birefringence_at_589_nm": 0.068, "abbe_number": null, "onset_of_direct_absorption_at_1_per_μm_eV": 2.3, "onset_above_band_gap_eV": 0.74, "onset_of_direct_absorption_at_10_per_μm_eV": 2.9, "direct_absorption_at_589_nm_per_μm": 0, "efficiency_of_an_ideal_solar_cell_0.5_μm_thick_by_direct_absorption_percent": 10.2}, "structure": {"cell": {"a": 8.046, "c": 22.292}, "sites": [["Tl", "3a", 0, 0, 0], ["Tl", "9e", 0.5, 0, 0], ["Y", "9d", 0.5, 0, 0.5], ["Bi", "3b", 0, 0, 0.5], ["S", "6c", 0, 0, 0.2332], ["S", "18h", 0.1632, 0.8368, 0.0989]], "relaxed_in": "r²SCAN+rVV10", "starting_structure": "a calculated one from the Alexandria database"}, "ground_state": {"method": "r²SCAN+rVV10", "program": "dft", "energy_above_hull_meV_per_atom": 0, "magnetic_order": "none"}, "notes_on_the_results": {"notes": ["Spin–orbit coupling takes much of HSE06's gap, so this spectrum, which lacks it, may be far from the real one.", "Every transition is moved up by 0.26 eV, which makes the least direct gap 2.25 eV, as in HSE06. The band gap in HSE06 is 1.56 eV, and without phonons nothing is absorbed between the two. The calculated cell is nearly 4 copies of a smaller one, whose bands it folds together, so the least direct gap here may be an indirect gap of that smaller cell.", "The transition across r²SCAN+rVV10's least direct gap, at Γ in this cell's folded zone, is allowed: its Kane energy 2|p|²/m is 2.53 eV, as a mean over polarisations (3.8 across c and 0.00 along c). That is summed over the 2 transitions within about 0.03 eV of the lowest.", "Some polarisation reaches 1 per μm at 2.27 eV, and at 2.46 eV all of them do, a spread of 0.19 eV. By axis, it is first reached at 2.27 eV across c and 2.46 eV along c.", "Up to 9 eV, the mean ε₂, smoothed by 0.1 eV, has a peak of 15 at 4.7 eV.", "The mean index rises by 0.3160 from 656 to 486 nm, for an Abbe number of 6.8, which doesn't count, since the crystal absorbs at or near those wavelengths.", "Sunlight (AM1.5G) offers 26.9 mA/cm² above the band gap of 1.56 eV, of which a film 500 nm thick on a mirror, with no reflection at its front, absorbs 9.0 by direct transitions. With only the radiative loss of a perfect absorber with that gap, a film's efficiency would be 10.2%.", "Spin–orbit coupling, which is left out, narrows the band gap by 0.70 eV, and may move the onsets by as much. A solar cell's efficiency could be far from this one."]}, "run_times": {"this_property": ["HSE06 single point (16 atoms, 50 k-points): 30 s on 16 vCPUs (Intel Xeon).", "r²SCAN+rVV10 single point with independent-particle optics (16 atoms, 50 k-points, 165 bands, k·p interpolation between the k-points): 1.7 min on 4 vCPUs (Intel Xeon).", "r²SCAN+rVV10 single point with independent-particle optics (16 atoms, 50 k-points, 1 k-point for the optics, 44 empty bands): 38 s on 4 vCPUs (Intel Xeon).", "Together these used 17 vCPU-minutes."]}}